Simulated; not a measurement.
{"formula": "Rb2Pd3S4", "space_group": "Fmmm", "property": "band gap under pressure", "method": {"name": "r²SCAN, from cells of slightly less and more volume with the shape and atoms relaxed, at 0 K", "program": "dft", "known_error": "In our tests of r²SCAN on nine mostly stiff crystals without moments, the gap's dE/d ln V was on average 1.0 eV from the measured one and its dE/dP 7 meV per GPa, though a soft crystal's error per GPa can be many times that."}, "notes": ["The remaining notes are on the crystal's structure and ground state.", "The gap in r²SCAN is typically 20 to 30% too narrow, by our tests."], "caution": "Some of these results are doubtful; see the notes after them.", "structure": {"cell": {"a": 6.27, "b": 10.602, "c": 13.542}, "sites": [["Rb", "8i", 0, 0, 0.3412], ["Pd", "4a", 0, 0, 0], ["Pd", "8e", 0.25, 0.25, 0], ["S", "16m", 0, 0.168, 0.1135]], "relaxed_in": "r²SCAN", "starting_structure": "a calculated one from the Materials Project"}, "values": {"gap_slope_with_pressure_meV_per_GPa": -47.7, "gap_slope_with_log_volume_eV": 1.09, "least_direct_gap_slope_with_log_volume_eV": 0.89, "hydrostatic_bulk_modulus_GPa": 22.8}, "ground_state": {"method": "r²SCAN", "program": "dft", "energy_above_hull_meV_per_atom": 0, "band_gap_eV": 1.35, "magnetic_order": "none"}, "notes_on_the_results": {"notes": ["With 2% less and more volume (steps of 0.02 in ln V), and the shape and atoms relaxed, the pressure changes by +0.49 and −0.42 GPa, which is a bulk modulus of 22.8 GPa. Each 1% of volume changes a by 0.19%, b by 0.09% and c by 0.71%.", "The r²SCAN gap changes by −22 meV when squeezed and by +21 meV when stretched, so dE/d ln V is 1.09 eV and dE/dP is −47.7 meV per GPa.", "The least direct gap changes by −19 meV when squeezed and by +17 meV when stretched, so its dE/d ln V is 0.89 eV and its dE/dP is −38.9 meV per GPa.", "A slope of under 1 eV in the volume is within the method's error, so even its sign is unsure."]}, "run_times": {"this_property": ["r²SCAN relaxation in a fixed cell, 6 runs (9 atoms, 192 k-points): from 7 s (1 step) to 13 s (3 steps) on 16 vCPUs (AMD EPYC), summing to 59 s.", "r²SCAN single point with band energies, 3 runs (9 atoms, 45 k-points, bands at 35 k-points): 12 to 13 s each on 4 vCPUs (AMD EPYC), summing to 38 s.", "Together these used 18 vCPU-minutes."]}}